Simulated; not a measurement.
{"formula": "TlBiOSe", "space_group": "P4/nmm", "property": "spin–orbit splittings at the band edges", "method": {"name": "r²SCAN with spin–orbit coupling", "program": "dft", "known_error": "In our tests on 11 semiconductors with no atom heavier than tellurium, r²SCAN's split-off energies were typically 5% under the measured ones (in Carrier and Wei, arXiv:cond-mat/0403409), while its gaps are usually too narrow, and its spin splittings have had only one test against measurement (Sakano et al., arXiv:1205.3005)."}, "notes": ["The bands, and so the gap, were made self-consistent with spin–orbit coupling, with no atom moved.", "The crystal has an inversion, which with time reversal keeps every level twofold, so no band's spins are split.", "Coordinates of k are in the reciprocal axes of the conventional cell.", "The remaining notes are on the crystal's structure and ground state.", "Without spin–orbit coupling, the gap in r²SCAN+rVV10 of a compound of Pb, Bi or Po can be far wider than the real one, as it is in PbTe and Bi₂Te₃.", "With spin–orbit coupling a gap in r²SCAN+rVV10 is usually too narrow, so it needn't be nearer the real one than the gap without."], "structure": {"origin_choice": 2, "cell": {"a": 3.863, "c": 12.134}, "sites": [["Tl", "2c", 0.25, 0.25, 0.3914], ["Bi", "2c", 0.25, 0.25, 0.1041], ["O", "2a", 0.75, 0.25, 0], ["Se", "2c", 0.25, 0.25, 0.7455]], "relaxed_in": "r²SCAN+rVV10", "starting_structure": "a calculated one from the Open Quantum Materials Database"}, "values": {"r²SCAN_gap_without_the_coupling_eV": 0.69, "r²SCAN_gap_with_the_coupling_eV": 0.49, "valence_top_at": "near k = (0.13, 0.13, 0)", "conduction_bottom_at": "Γ", "valence_spin_splitting_meV": 0, "valence_spin_splitting_coefficient_α_eV_Å": 0, "conduction_spin_splitting_meV": 0, "conduction_spin_splitting_coefficient_α_eV_Å": 0}, "ground_state": {"method": "r²SCAN+rVV10", "program": "dft", "energy_above_hull_meV_per_atom": 24, "magnetic_order": "none"}, "notes_on_the_results": {"notes": ["Without the coupling, neither edge is a threefold level that lies clear of the other bands, so no split-off energy is given.", "The remaining notes are on the crystal's structure and ground state.", "The crystal's relaxation began in space group C2/m with 8 atoms in the primitive cell, and ended within 0.03 Å of the higher symmetry of space group P4/nmm."]}, "run_times": {"this_property": ["r²SCAN single point, 2 runs (8 atoms): 11 s (50 k-points) and 21 s (196 k-points) on 4 vCPUs (Intel Xeon).", "r²SCAN single point with band energies (8 atoms, 128 k-points, bands at 183 k-points): 14 s on 16 vCPUs (Intel Xeon).", "r²SCAN single point with band energies, 2 runs (8 atoms, 128 k-points): 15 s (bands at 10 k-points) and 21 s (bands at 48 k-points) on 4 vCPUs (Intel Xeon).", "r²SCAN+SOC single point with band energies (8 atoms, 98 k-points, with a search for the band edges over many further k-points): 10 s on 16 vCPUs (AMD EPYC).", "Together these used 11 vCPU-minutes."]}}